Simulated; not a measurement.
{"formula": "Rb2SrMnBr6", "space_group": "Fm-3m", "property": "magnetic ground state among collinear orders", "method": {"name": "r²SCAN+U+rVV10 (U = 1.7 eV on Mn)", "program": "dft", "known_error": "On oxides and halides with a U in our tests, it told rightly whether a magnet has a net moment or is an antiferromagnet in 158 of 184, missed measured ordered moments by 0.3 μB on average, and gave an order to 10 of 11 that really have none. Its competing phases and elements may have used any of our builds. Put on one zero, their energies agreed within 0.13 meV per atom in nine of ten, but about one magnetic run in fifty ended in another state."}, "notes": ["The moments are spins alone, and a site's is that within a sphere whose radius is about 0.4 of its atom's shortest bond.", "In our tests on five chlorides and bromides, the gap in r²SCAN with a U was up to 1.5 eV too narrow."], "caution": "Some of these results are doubtful; see the notes after them.", "structure": {"cell": {"a": 11.193}, "sites": [["Rb", "8c", 0.25, 0.25, 0.25], ["Sr", "4a", 0, 0, 0], ["Mn", "4b", 0.5, 0.5, 0.5], ["Br", "24e", 0.2627, 0, 0]], "relaxed_in": "r²SCAN+U+rVV10 (U = 1.7 eV on Mn)", "starting_structure": "a calculated one from the Alexandria database"}, "values": {"magnetic_order": "antiferromagnetic", "kind_of_order_is_decided_in_this_method": true, "net_moment_μB_per_formula_unit": 0.0, "site_moments_μB": {"Mn": [4.54, -4.54]}, "list_of_orders": [{"order": "the ground state's order (spins opposed in half of the Mn–Mn pairs at 7.91 Å)", "energy_meV_per_magnetic_atom": -1.7}, {"order": "spins opposed in 2/3 of the Mn–Mn pairs at 7.91 Å", "energy_meV_per_magnetic_atom": -0.4}, {"order": "parallel spins", "energy_meV_per_magnetic_atom": 0}]}, "ground_state": {"method": "r²SCAN+U+rVV10", "program": "dft", "energy_above_hull_meV_per_atom": 59}, "notes_on_the_results": {"notes": ["By their coarse meshes of k-points, the list's energies can be several meV off.", "Spins are opposed in half of the Mn–Mn pairs at 7.91 Å and in all at 11.19 Å. The spins form alternating (111) layers, 6.5 Å apart. With its spins parallel, the net moment is 5.00 μB per formula unit, which counts the spin outside the spheres too. The spins lie 7.9 Å or more apart and hardly couple, so they would be paramagnetic at all but the lowest temperatures.", "This is the lowest state found from three collinear starts. The list's distances and energies, per Mn, are from rougher runs with fewer k-points, on the structure relaxed from parallel spins. With the full k-points, and relaxed only where that promised a gain, this state lies 0.8 meV per Mn below parallel spins. Relaxing this order promised next to no gain, so its structure is the one to which the parallel start relaxed."]}}